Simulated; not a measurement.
{"formula": "RhF4", "space_group": "Fdd2", "property": "piezoelectric response", "method": {"name": "PBEsol+U (U = 3.5 eV on Rh), from the Berry phases and stresses of strained cells, the Born charges and the vibrations at Γ, at 0 K, in its magnetic order", "program": "dft", "known_error": "In our tests of r²SCAN on three crystals like wurtzite, d₃₃ was 2 to 20% from the measured one, and a soft crystal's coefficients, or those whose electrons' and atoms' parts largely cancel, can be much further off; none of those tests was on a magnet or was in PBEsol+U."}, "notes": ["The coefficients are the independent ones of one domain, in Voigt's notation, with x along a and y in the plane of a and b. e is for a held strain, and d for a free crystal. Both change sign in the inverted crystal.", "The remaining notes are on the crystal's structure and ground state.", "r²SCAN can choose the wrong magnetic order, or give one to a crystal that really has none."], "caution": "Some of these results are doubtful; see the notes after them.", "structure": {"cell": {"a": 9.084, "b": 9.532, "c": 5.805}, "sites": [["Rh", "8a", 0, 0, 0], ["F", "16b", 0.1205, 0.0836, 0.2537], ["F", "16b", 0.1204, 0.0841, 0.789]], "relaxed_in": "r²SCAN", "starting_structure": "a calculated one from the Open Quantum Materials Database"}, "values": {"largest_longitudinal_e_C_per_m2": 0.23, "largest_longitudinal_d_pC_per_N": 8.3, "largest_shear_d_pC_per_N": 6.8, "size_of_hydrostatic_d_pC_per_N": 7.7, "largest_longitudinal_g_mV_m_per_N": 238, "largest_thickness_coupling_k2_percent": 5.1, "largest_shear_thickness_coupling_k2_percent": 2.2, "largest_clamped_film_e31f_C_per_m2": 0.12, "largest_harvesting_figure_GPa": 0.36, "e_C_per_m2": {"e15": -0.07, "e24": -0.02, "e31": -0.15, "e32": -0.17, "e33": -0.23}, "d_pC_per_N": {"d15": -3.8, "d24": -1.0, "d31": -0.2, "d32": 0.8, "d33": -8.3}, "elastic_constants_GPa": {"C11": 77.4, "C12": 49.8, "C13": 21.6, "C22": 87.2, "C23": 27.3, "C33": 30.0, "C44": 22.6, "C55": 18.0, "C66": 44.5}}, "ground_state": {"method": "r²SCAN", "program": "dft", "energy_above_hull_meV_per_atom": 0, "magnetic_order": "ferromagnetic"}, "notes_on_the_results": {"notes": ["In r²SCAN the gap is under 0.3 eV, so the crystal was relaxed again in PBEsol+U, with a U of 3.5 eV on Rh. These results are for that crystal, and the structure that is given is the one from which it began. The new cell is 2.4% larger, and its gap on the k-mesh is 0.61 eV. Part of any difference from a crystal whose values are in another functional is then the functional's.", "The longitudinal e is largest in size along c, at −0.23 C/m². Of that, −0.19 comes from the electrons with the atoms held, and −0.04 from the atoms' shifts.", "A plate's most nearly longitudinal thickness vibration has a coupling k² of up to 5.1%, with the plate's normal along c. Along it, the static permittivity with the cell held is 3.7, and the stiffness against stretching is 30 GPa. A shear thickness vibration's k² is up to 2.2%, with the normal along (x, y, z) = (0.00, 0.35, 0.94). Its motion is along (x, y, z) = (0.00, −0.70, 0.71), with an e of 0.10 C/m² in size and a stiffness at zero field of 13.5 GPa. The static permittivity along that normal is 3.9.", "In a film that its substrate holds in the plane, the transverse coefficient e₃₁,f, which is the charge on its faces for a stretch in the plane, is up to 0.12 C/m² in size, with the film's normal along (x, y, z) = (0.00, 0.70, 0.72). With that normal, e₃₁,f is −0.12 C/m² for a stretch along (x, y, z) = (0.00, 0.72, −0.70), against −0.05 for one across that. Of the −0.12, −0.06 comes from the electrons with the atoms held, and −0.06 from the atoms' shifts, to which the vibration at 680 cm⁻¹ (84% F and 16% Rh, by kinetic energy) gives −0.22. The harvesting figure e₃₁,f²/ε is up to 0.36 GPa, with the normal along (x, y, z) = (0.00, 0.69, 0.73), where the film's relative permittivity is 4.7.", "In size, the largest longitudinal d is 8.3 pC/N, along c. The largest voltage coefficient g of a plate with electrodes on its faces, which is d over the free crystal's permittivity, both along its normal, is 238 mV m/N, along c. The largest shear coefficient of any cut is 6.8 pC/N in size, with the field along (x, y, z) = (0.00, 0.59, 0.80), and the shear in a plane that contains the field. The hydrostatic coefficient, which is the polarisation that an equal pressure on all sides gives, is 7.7 pC/N in size. For a field along the polar axis, in whichever sense gives the larger result, the least of the three principal strain coefficients is −0.8 pC/N. That is no further from zero than its error of 0.8 pC/N, so its sign isn't settled.", "The remaining notes are on the crystal's structure and ground state.", "Without a U, the gap in r²SCAN of a compound with moments on an open d shell can be several times too narrow.", "The ground state leaves out spin–orbit coupling, which is strong on Rh, and can change or remove the moments, and with them the order and any gap."]}, "run_times": {"this_property": ["PBEsol+U single point, 6 runs (10 atoms, spin-polarised): from 7 s (36 k-points, light settings) to 23 s (288 k-points) on 4 vCPUs (AMD EPYC), summing to 78 s.", "PBEsol+U search for the lowest filling of the orbitals, 2 runs (10 atoms, 3×3×3 k-mesh, spin-polarised, light settings): 5 to 43 s each on 4 vCPUs (AMD EPYC).", "PBEsol+U relaxation (10 atoms, 189 k-points, spin-polarised, 6 steps): 14 s on 16 vCPUs (AMD EPYC).", "PBEsol+U single point with band energies (10 atoms, 288 k-points, bands at 161 k-points, spin-polarised): 21 s on 16 vCPUs (AMD EPYC).", "PBEsol+U single point with band energies, 2 runs (10 atoms, 288 k-points, spin-polarised): 25 s (bands at 23 k-points) and 25 s (bands at 15 k-points) on 4 vCPUs (AMD EPYC).", "PBEsol+U DFPT Γ-point phonons, permittivity and Born charges with their ground state (10 atoms, 192 k-points, further k-points of its own for the field's response, spin-polarised): 47 s on 16 vCPUs (AMD EPYC).", "PBEsol+U single point with Berry-phase polarisation (10 atoms, 9×9×9 k-mesh, spin-polarised): 39 s on 4 vCPUs (AMD EPYC).", "PBEsol+U single point with Berry-phase polarisation, 6 runs (10 atoms, 9×9×9 k-mesh, spin-polarised): 23 to 28 s each on 16 vCPUs (AMD EPYC), summing to 2.6 min.", "Together these used 78 vCPU-minutes."]}}